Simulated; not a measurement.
{"formula": "Li4MgCo3O8", "space_group": "C2/m", "property": "band gap", "method": {"name": "HSE06, without phonons or spin–orbit coupling", "program": "dft", "known_error": "In our tests on 44 magnetic insulators of 3d metals, HSE06 missed the measured gap, mostly an edge of absorption, by 0.7 eV on average, and was usually too wide."}, "notes": ["The remaining notes are on the crystal's structure and ground state.", "r²SCAN+U can choose the wrong magnetic order, or give one to a crystal that really has none.", "With a U, an order of the d orbitals can distort a crystal far more than it really does."], "caution": "The crystal's structure or ground state is in some doubt; see the notes after the results.", "structure": {"cell": {"a": 9.809, "b": 5.669, "c": 5.713, "beta": 124.71}, "sites": [["Li", "2a", 0, 0, 0], ["Li", "2b", 0, 0.5, 0], ["Li", "4e", 0.25, 0.25, 0], ["Mg", "2c", 0, 0, 0.5], ["Co", "2d", 0, 0.5, 0.5], ["Co", "4f", 0.25, 0.25, 0.5], ["O", "4i", 0.2478, 0, 0.7262], ["O", "4i", 0.261, 0, 0.2818], ["O", "8j", 0.0118, 0.2657, 0.2793]], "relaxed_in": "r²SCAN+U (U = 2.3 eV on Co)", "starting_structure": "a calculated one from the Materials Project"}, "values": {"band_gap_eV": 2.27, "gap_type": null, "least_direct_gap_eV": null, "sizes_of_the_largest_moments_within_atomic_spheres_μB": {"Co": 0.98}}, "ground_state": {"method": "r²SCAN+U", "program": "dft", "energy_above_hull_meV_per_atom": 21, "band_gap_eV": 1.08, "magnetic_order": "antiferromagnetic"}, "notes_on_the_results": {"notes": ["Whether the gap is direct is left open, since the calculated cell, of 32 atoms, is nearly 8 copies of a smaller one, whose bands it folds together.", "The remaining notes are on the crystal's structure and ground state.", "The crystal's structure is within 0.1 Å of space group R-3m.", "The crystal's relaxation began in space group R-3m with 16 atoms in the primitive cell, and didn't keep that symmetry.", "One compound that might be among its lowest competing phases, Li₁₄MgCo₁₃O₂₈ (from the Materials Project, space group P-1, with 56 atoms in its primitive cell), went uncalculated, so the energy above the hull may be too low."]}, "run_times": {"this_property": ["HSE06 single point with band energies (32 atoms, 36 k-points, bands at 6 k-points, spin-polarised): 2.1 min on 16 vCPUs (AMD EPYC)."]}}